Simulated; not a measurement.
{"formula": "Ni5AlSi", "space_group": "P4/mmm", "property": "electric field gradients and quadrupole couplings", "method": {"name": "r²SCAN", "program": "our DFT code", "known_error": "In our tests on 74 crystals, none a known magnet or with a U, 83 quadrupole couplings lay typically 10% from the measured ones, but small ones can be far off, and in four salts with nearly degenerate d orbitals Fe's Mössbauer splittings were mostly 1.6 to 3 times too large."}, "notes": ["The gradients are for atoms at rest. Vzz is the tensor's principal value of largest size. A coupling is the size of eQVzz/h, for the isotope's tabulated quadrupole moment Q (Stone, IAEA, INDC(NDS)-0833, 2021). A site's number counts its element's sites in the structure's order.", "The gradients are those of the magnetic state, whose order, uneven filling of the orbitals or slight distortion can give a site a gradient or an asymmetry that the structure's symmetry forbids. Where it makes a site's atoms differ, the largest is given. An NQR line leaves out the hyperfine field of that order, which would split it."], "caution": "Some of these results are doubtful; see the notes after them.", "structure": {"cell": {"a": 3.599, "c": 6.19}, "sites": [["Ni", "1a", 0, 0, 0], ["Ni", "4i", 0, 0.5, 0.28], ["Al", "1c", 0.5, 0.5, 0], ["Si", "1b", 0, 0, 0.5]], "relaxed_in": "r²SCAN", "starting_structure": "a guess, made by putting other elements into a known structure and scaling its cell"}, "values": {"sites": {"Ni1": {"Vzz_1e21_V_per_m2": -2.54, "asymmetry": 0.0, "isotope": "61Ni", "quadrupole_coupling_size_MHz": 9.97, "highest_NQR_line_MHz": 4.98}, "Ni2": {"Vzz_1e21_V_per_m2": 0.95, "asymmetry": 0.79, "isotope": "61Ni", "quadrupole_coupling_size_MHz": 3.74, "highest_NQR_line_MHz": 2.05}, "Al": {"Vzz_1e21_V_per_m2": -0.51, "asymmetry": 0.0, "Vzz_axis": "along c", "isotope": "27Al", "quadrupole_coupling_size_MHz": 1.81, "highest_NQR_line_MHz": 0.542}, "Si": {"Vzz_1e21_V_per_m2": 0.57, "asymmetry": 0.0}}}, "ground_state": {"method": "r²SCAN", "program": "our DFT code", "energy_above_hull_meV_per_atom": 68, "magnetic_order": "ferromagnetic", "kind_of_order_is_decided_in_this_method": false}, "notes_on_the_results": {"notes": ["By Löwdin's projections, Al's p orbital along the axis of Vzz holds 0.90 electrons, and the two across it 0.84 each on average. These counts move charge from anions to cations, so they compare only between sites with like neighbours, and to about 0.03 electron. In our tests an imbalance of under 0.2 electron followed the gradient poorly.", "The gradient at Ni1 and Ni2 is less sure than the known error says. In our repeats of gradients over 0.3 × 10²¹ V/m² that passed our other checks, our DFT code's and VASP's sizes differed by over a quarter at 17 of 48 sites of Ni and 12 of 44 of Ir, against 4% of all others.", "At Ni1, Ni2 and Si, a coarser mesh of k-points may change the gradient by up to a quarter, or by 0.04 × 10²¹ V/m² where it is small.", "The remaining notes are on the crystal's structure and ground state.", "The magnetic order is undecided, since the lowest states are too close to rank with confidence. DFT often gives a metal weak moments that the real one lacks, so this one's may not be real."]}, "run_times": {"this_property": ["Our DFT code, r²SCAN single point with electric field gradients, 2 runs (7 atoms, spin-polarised): 32 s (2,268 k-points) and 67 s (4,608 k-points) on 16 vCPUs (AMD EPYC).", "Our DFT code, r²SCAN single point (7 atoms, 1,152 k-points, spin-polarised): 75 s on 4 vCPUs (AMD EPYC).", "Together these used 31 vCPU-minutes."]}}